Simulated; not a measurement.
{"formula": "Rb3K(CO3)2", "space_group": "P-3m1", "property": "electric field gradients and quadrupole couplings", "method": {"name": "r²SCAN", "program": "dft", "known_error": "In our tests on 74 crystals, 83 quadrupole couplings of various elements lay typically 10% from the measured ones, and within 25% four times in five, though small ones can be far off."}, "notes": ["The gradients are for atoms at rest. Vzz is the tensor's principal value of largest size. A coupling is the size of eQVzz/h, for the isotope's tabulated quadrupole moment Q (Stone, IAEA, INDC(NDS)-0833, 2021). A site's number counts its element's sites in the structure's order.", "The remaining notes are on the crystal's structure and ground state.", "The gap in r²SCAN is typically 20 to 30% too narrow, by our tests."], "caution": "Some of these results are doubtful; see the notes after them.", "structure": {"cell": {"a": 5.92, "c": 7.021}, "sites": [["Rb", "1a", 0, 0, 0], ["Rb", "2d", "1/3", "2/3", 0.2866], ["K", "1b", 0, 0, 0.5], ["C", "2d", "1/3", "2/3", 0.7339], ["O", "6i", 0.2073, 0.7927, 0.7323]], "relaxed_in": "r²SCAN", "starting_structure": "a calculated one from the Alexandria database"}, "values": {"sites": {"Rb1": {"Vzz_1e21_V_per_m2": -1.59, "asymmetry": 0.0, "isotope": "87Rb", "quadrupole_coupling_size_MHz": 5.13, "highest_NQR_line_MHz": 2.57}, "Rb2": {"Vzz_1e21_V_per_m2": 9.68, "asymmetry": 0.0, "isotope": "87Rb", "quadrupole_coupling_size_MHz": 31.2, "highest_NQR_line_MHz": 15.6}, "K": {"Vzz_1e21_V_per_m2": 0.54, "asymmetry": 0.0, "Vzz_axis": "along c", "isotope": "39K", "quadrupole_coupling_size_MHz": 0.783, "highest_NQR_line_MHz": 0.392}, "C": {"Vzz_1e21_V_per_m2": 3.09, "asymmetry": 0.0}, "O": {"Vzz_1e21_V_per_m2": -12.3, "asymmetry": 0.94, "isotope": "17O", "quadrupole_coupling_size_MHz": 7.6, "highest_NQR_line_MHz": 2.03}}}, "ground_state": {"method": "r²SCAN", "program": "dft", "energy_above_hull_meV_per_atom": 3, "magnetic_order": "none"}, "notes_on_the_results": {"notes": ["Where the asymmetry is near 1, Vzz's sign and axis say little."]}, "run_times": {"this_property": ["r²SCAN single point with electric field gradients (12 atoms, 243 k-points): 9 s on 4 vCPUs (Intel Xeon)."]}}